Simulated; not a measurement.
{"formula": "Y8Si3SeS4", "space_group": "R-3m", "property": "Bader charges", "method": {"name": "r²SCAN, with Bader's analysis of the density", "program": "our DFT code", "known_error": "In our tests on over 100 crystals, our DFT code's and VASP's mean charges of an element differed by 0.01 e in the median, and by about 0.3 e at most, in perchlorates, where our DFT code's match a calculation with all the electrons."}, "notes": ["A Bader charge is not an oxidation state: in a salt it's usually smaller, and in an alloy it also counts how the atoms share the space.", "Our own script averages the atoms' charges, and gives any maximum of the density on a bond between two like atoms of a non-metal or metalloid to those atoms.", "Electrons between the atoms, as in an electride, count as an atom's unless the density has a maximum there."], "values": {"mean_charges_e": {"Y": 1.76, "Si": -2.1, "Se": -1.52, "S": -1.57}, "mean_basin_volumes_Å3": {"Y": 15.7, "Si": 33.0, "Se": 31.0, "S": 28.9}}, "structure": {"cell": {"a": 8.076, "c": 19.724}, "sites": [["Y", "6c", 0, 0, 0.2488], ["Y", "18h", 0.1626, 0.8374, 0.0842], ["Si", "9d", 0.5, 0, 0.5], ["Se", "3b", 0, 0, 0.5], ["S", "3a", 0, 0, 0], ["S", "9e", 0.5, 0, 0]], "relaxed_in": "r²SCAN", "starting_structure": "a calculated one from the Alexandria database"}, "ground_state": {"method": "r²SCAN", "program": "our DFT code", "energy_above_hull_meV_per_atom": 23, "magnetic_order": "none"}, "run_times": {"this_property": ["Our DFT code, r²SCAN single point with Bader charges (16 atoms, 676 k-points): 20 s on 16 vCPUs (AMD EPYC)."]}}